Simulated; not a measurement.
{"formula": "Na2TaNbN4", "space_group": "P2/m", "property": "refractive index and optical absorption", "method": {"name": "r²SCAN by independent particles, moved to HSE06's gap, without excitons, local fields, phonons or spin–orbit coupling", "program": "dft", "known_error": "In our tests on 54 crystals with direct gaps over 1.2 eV, it missed the refractive index measured below the gap by 3% on average, while Abbe numbers were about a quarter too high, and absorption near the edge was often only half the measured."}, "notes": ["The onsets share the error of HSE06's gap. In our tests on 150 semiconductors to which it gave 1 to 4 eV, HSE06 missed the measured gap by 0.3 eV on average, and was up to about 1 eV too narrow in ionic ones.", "The remaining notes are on the crystal's structure and ground state.", "The gap in r²SCAN is typically 20 to 30% too narrow, by our tests."], "caution": "Some of these results are doubtful; see the notes after them.", "values": {"refractive_index_at_long_wavelengths": 2.84, "electronic_permittivity": 8.08, "refractive_index_at_589_nm": 3.28, "refractive_index_at_589_nm_by_polarisation": {"perpendicular to the ab plane": 2.55, "along b": 3.59, "along a": 3.6}, "birefringence_at_long_wavelengths": 0.689, "birefringence_at_589_nm": 1.043, "abbe_number": null, "onset_of_direct_absorption_at_1_per_μm_eV": 2.18, "onset_above_band_gap_eV": 0.19, "onset_of_direct_absorption_at_10_per_μm_eV": 2.52, "direct_absorption_at_589_nm_per_μm": 0.7, "efficiency_of_an_ideal_solar_cell_0.5_μm_thick_by_direct_absorption_percent": 18.5}, "structure": {"cell": {"a": 5.41, "b": 3.124, "c": 5.913, "beta": 107.76}, "sites": [["Na", "1a", 0, 0, 0], ["Na", "1e", 0.5, 0.5, 0], ["Ta", "1f", 0, 0.5, 0.5], ["Nb", "1g", 0.5, 0, 0.5], ["N", "2m", 0.23, 0, 0.6935], ["N", "2n", 0.2678, 0.5, 0.3068]], "relaxed_in": "r²SCAN", "starting_structure": "a calculated one from the Alexandria database"}, "ground_state": {"method": "r²SCAN", "program": "dft", "energy_above_hull_meV_per_atom": 7, "magnetic_order": "none"}, "notes_on_the_results": {"notes": ["Every transition is moved up by 0.60 eV, which makes the least direct gap 1.99 eV, as in HSE06. That is also its band gap.", "The transition across r²SCAN's least direct gap, at Γ, is weak: its Kane energy 2|p|²/m is 0.48 eV, as a mean over polarisations. That is summed over the 2 transitions within about 0.03 eV of the lowest. The first transition at that point whose mean Kane energy is 1 eV or more lies 0.45 eV higher.", "Some polarisation reaches 1 per μm at 2.10 eV, and at 2.83 eV all of them do, a spread of 0.73 eV. The first polarisation lies at 4° from a and the last perpendicular to the ab plane, 88° apart.", "Up to 9 eV, the mean ε₂, smoothed by 0.1 eV, has peaks of 13 at 3.7 eV, 6.8 at 5.3 eV and 7.9 at 7.6 eV.", "Light of 589 nm lies above the direct gap, so the index there is the real part of a complex one, which we haven't tested and which can change fast with the wavelength. The mean index rises by 0.5209 from 656 to 486 nm, for an Abbe number of 4.4, which doesn't count, since the crystal absorbs at or near those wavelengths.", "Sunlight (AM1.5G) offers 14.8 mA/cm² above the band gap of 1.99 eV, of which a film 500 nm thick on a mirror, with no reflection at its front, absorbs 11.9. With only the radiative loss of a perfect absorber with that gap, a film's efficiency would be 18.5%.", "Spin–orbit coupling, which is left out, narrows the least direct gap by 0.05 eV, and may move the onsets by as much."]}, "run_times": {"this_property": ["HSE06 single point with band energies (8 atoms, 189 k-points, bands at 8 k-points): 18 s on 16 vCPUs (Intel Xeon).", "r²SCAN single point with independent-particle optics (8 atoms, 168 k-points, 84-point k-mesh for the optics, 65 bands, k·p interpolation between the k-points): 38 s on 4 vCPUs (Intel Xeon).", "r²SCAN single point with independent-particle optics (8 atoms, 168 k-points, 1 k-point for the optics, 21 empty bands): 11 s on 4 vCPUs (Intel Xeon).", "Together these used 8.1 vCPU-minutes."]}}